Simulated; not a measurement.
{"material": "amorphous C₅₁Si₄₀N₉ at 2.881 g/cm³", "family": "covalent amorphous films", "design": {"base": "C", "second": "N", "second_percent": 9, "third": "Si", "third_percent": 40, "fourth": null, "fourth_percent": 0, "packing": 105}, "nominal_atomic_percent": {"C": 51.0, "N": 9.0, "Si": 40.0}, "method": "One cell of this glass, which learned potentials quenched from the melt and DFT then relaxed. One cell's values scatter about the glass's. Springs hindered gas molecules from forming while it was hot, and where there is Si they also hinder any O from bonding to C or H. The density is an input. So fast a quench leaves far more dangling bonds than a real film has, and the composition may really crystallise or unmix. VASP then calculated the cells in r²SCAN+rVV10 at one k-point, without spin. A cell counts as relaxed if no force is over 0.15 eV/Å. A learned potential proposes how the ions follow a strain or a field, and directions in which it slides are pinned. That can leave one cell's modulus a fifth too high. The moduli are Voigt's averages, an upper bound. Neighbours are counted within 0.4 Å of the sum of their covalent radii but not across four-membered rings, and their means are over the atoms other than hydrogen. The mean bond length averages each kind of bond's median, and leaves out bonds to hydrogen. The formation energy is from the elements' crystals and molecules, whose runs had their own cutoff and k-meshes, with no correction. The electrons' responses are plain r²SCAN's. The spectrum is of independent electrons on a finer mesh, with the empty bands raised by HSE06's shift. The index is at 633 nm, from ε∞ in a finite field, with that spectrum's dispersion. A defect's absorption can pull a cell's index below √ε∞.", "check_against_measurements": {"summary": "Against measurements on deposited films, at their measured densities, this method's mean error, and its root-mean-square error in a change, were: Young's modulus 15% high and 31% (9 cases, and 4 with no value); index 31% high and 76% (10 cases, and 7 with no value); dielectric constant κ 4% low and 23% (13 cases, and 1 with no value). Over amorphous materials of all sorts, they were 1% high and 2% for 50 bond lengths, and 1% high and 13% for 53 coordination numbers. The index did no better than predicting no change. No formation energy or thermal conductivity was compared.", "properties": {"Young's modulus": {"bar": "missed, with an error in a change of 31%, against a bar of 22% and 143% for predicting no change", "least_change_taken_as_resolved": "37%"}, "dielectric constant κ": {"bar": "missed, with an error in a change of 23%, against a bar of 15% and 40% for predicting no change", "least_change_taken_as_resolved": "27%"}, "mean bond length": {"bar": "missed, with an error in a change of 2.7% among films, against a bar of 2% and 22% for predicting no change", "least_change_taken_as_resolved": "4%"}, "mean coordination number": {"bar": "missed, with an error in a change of 13% (15% among films), against a bar of 10% and 69% for predicting no change", "least_change_taken_as_resolved": "17%"}}, "failed": {"refractive index": "an error in a change of 76%, against a bar of 3.5% and 18% for predicting no change"}}, "atoms_in_the_cell": {"C": 51, "N": 10, "Si": 40}, "density_g_per_cm3": 2.881, "youngs_modulus_gpa": 292.426, "mean_coordination": 3.743, "mean_bond_length_angstrom": 1.819, "formation_energy_ev_per_atom": 0.127, "pressure_gpa": 0.352, "bulk_modulus_gpa": 171.306, "shear_modulus_gpa": 120.291, "hse06_gap_between_levels_at_gamma_ev": 0.279, "failures": ["It gave no response to a field. Its gap in r²SCAN is under 0.25 eV, which is too narrow for a finite field."], "structure_from_the_learned_potential": {"cubic_cell_side_angstrom": 10.264, "positions_angstrom": {"C": [[8.77, 7.463, 2.605], [0.019, 0.043, 0.001], [9.848, 5.432, 2.265], [0.642, 6.41, 2.593], [7.646, 7.538, 6.909], [2.266, 10.149, 1.912], [1.203, 2.61, 1.88], [9.561, 2.883, 8.707], [3.303, 4.644, 3.15], [1.848, 3.819, 6.918], [6.106, 5.919, 1.645], [2.556, 1.963, 4.559], [5.063, 9.891, 1.548], [6.82, 2.094, 7.906], [0.464, 4.129, 4.319], [4.357, 6.353, 7.061], [4.776, 0.528, 5.79], [8.818, 0.314, 0.207], [6.052, 9.466, 8.434], [8.963, 10.192, 7.59], [4.949, 7.074, 4.48], [6.346, 7.565, 6.321], [5.029, 4.767, 9.826], [2.036, 6.358, 5.439], [1.312, 5.115, 9.593], [5.468, 4.782, 0.861], [7.43, 9.539, 4.927], [2.429, 9.097, 4.503], [3.896, 7.902, 7.014], [8.585, 2.602, 2.767], [5.608, 9.132, 0.548], [7.295, 5.332, 2.308], [7.571, 8.195, 2.578], [8.038, 7.771, 9.744], [6.704, 2.278, 0.33], [10.21, 7.801, 2.737], [7.389, 0.576, 4.543], [0.074, 0.418, 3.761], [2.118, 5.082, 0.433], [5.098, 9.545, 9.497], [3.898, 2.408, 0.749], [9.507, 2.448, 5.866], [5.527, 6.452, 5.781], [9.407, 2.643, 10.021], [3.695, 9.996, 9.388], [6.393, 2.329, 9.234], [2.006, 0.105, 7.216], [0.976, 7.898, 7.977], [8.591, 6.017, 2.338], [5.597, 2.684, 3.315], [5.109, 9.707, 3.004]], "N": [[3.393, 7.385, 2.212], [4.028, 2.312, 7.968], [6.92, 4.996, 7.584], [7.642, 4.404, 4.929], [4.995, 3.594, 5.798], [9.669, 5.578, 6.662], [1.792, 2.165, 9.294], [8.958, 6.663, 9.237], [10.019, 8.249, 5.512], [1.283, 7.746, 0.33]], "Si": [[6.292, 8.483, 3.824], [2.862, 5.208, 6.61], [0.716, 1.79, 0.286], [7.247, 3.737, 3.355], [2.698, 3.645, 1.492], [10.13, 3.622, 2.644], [7.944, 9.707, 9.112], [4.643, 2.985, 9.397], [2.864, 0.379, 5.53], [1.081, 3.578, 8.506], [3.274, 7.7, 5.268], [4.058, 3.268, 4.257], [1.658, 5.424, 3.915], [8.282, 1.872, 1.018], [9.311, 4.29, 5.493], [5.462, 2.948, 1.509], [2.057, 6.667, 1.376], [6.849, 7.749, 0.972], [0.474, 6.832, 9.363], [0.388, 9.763, 8.165], [6.318, 4.763, 5.956], [5.663, 0.92, 4.055], [2.87, 1.164, 8.407], [0.525, 6.977, 6.374], [3.33, 9.031, 2.91], [5.547, 5.796, 8.435], [2.675, 8.775, 8.042], [6.647, 7.729, 8.536], [0.782, 9.127, 1.218], [8.653, 1.854, 7.415], [8.988, 1.47, 4.27], [8.622, 8.946, 6.219], [1.147, 2.881, 5.513], [8.357, 6.034, 7.671], [0.499, 9.002, 4.159], [5.337, 9.174, 6.719], [4.484, 6.187, 2.884], [5.259, 2.09, 6.805], [3.603, 0.536, 0.827], [1.542, 1.219, 3.08]]}}, "structure_relaxed_by_dft": {"cubic_cell_side_angstrom": 10.264, "positions_angstrom": {"C": [[8.782, 7.478, 2.546], [0.04, 10.249, 10.204], [9.856, 5.436, 2.267], [0.652, 6.415, 2.585], [7.675, 7.546, 6.904], [2.241, 10.159, 1.903], [1.19, 2.611, 1.88], [9.559, 2.717, 8.684], [3.285, 4.657, 3.145], [1.824, 3.835, 6.972], [6.082, 5.939, 1.621], [2.55, 1.981, 4.565], [5.053, 9.867, 1.53], [6.843, 2.072, 7.889], [0.466, 4.143, 4.329], [4.352, 6.379, 7.06], [4.77, 0.546, 5.78], [8.878, 0.565, 10.25], [6.054, 9.519, 8.435], [8.974, 10.151, 7.524], [4.983, 7.096, 4.504], [6.314, 7.621, 6.415], [4.964, 4.782, 9.834], [2.07, 6.34, 5.425], [1.261, 5.112, 9.617], [5.445, 4.81, 0.853], [7.45, 9.525, 4.904], [2.424, 9.109, 4.518], [3.885, 7.928, 7.023], [8.581, 2.613, 2.83], [5.579, 9.089, 0.546], [7.294, 5.34, 2.312], [7.618, 8.281, 2.523], [8.015, 7.8, 9.711], [6.782, 2.318, 0.337], [10.239, 7.814, 2.691], [7.39, 0.581, 4.574], [0.057, 0.402, 3.74], [2.126, 5.071, 0.419], [5.106, 9.548, 9.491], [3.928, 2.392, 0.765], [9.533, 2.443, 5.859], [5.487, 6.468, 5.848], [9.343, 2.16, 9.914], [3.681, 9.993, 9.37], [6.393, 2.323, 9.235], [1.981, 0.119, 7.226], [0.988, 7.894, 7.964], [8.592, 6.022, 2.319], [5.602, 2.715, 3.331], [5.102, 9.723, 2.993]], "N": [[3.371, 7.4, 2.233], [4.02, 2.326, 7.957], [6.904, 5.024, 7.633], [7.631, 4.39, 4.982], [4.956, 3.64, 5.815], [9.669, 5.571, 6.683], [1.817, 2.178, 9.338], [8.962, 6.694, 9.245], [10.026, 8.185, 5.47], [1.313, 7.759, 0.315]], "Si": [[6.328, 8.485, 3.763], [2.899, 5.173, 6.591], [0.761, 1.716, 0.315], [7.232, 3.78, 3.389], [2.707, 3.633, 1.481], [10.132, 3.622, 2.668], [7.98, 9.699, 9.057], [4.652, 2.98, 9.394], [2.855, 0.398, 5.538], [1.033, 3.564, 8.552], [3.281, 7.711, 5.281], [4.047, 3.289, 4.257], [1.652, 5.444, 3.902], [8.25, 1.82, 1.174], [9.309, 4.284, 5.516], [5.496, 2.972, 1.508], [2.062, 6.665, 1.364], [6.813, 7.695, 0.974], [0.47, 6.846, 9.367], [0.389, 9.736, 8.126], [6.307, 4.787, 6.0], [5.662, 0.927, 4.054], [2.867, 1.183, 8.402], [0.545, 6.948, 6.372], [3.312, 9.049, 2.916], [5.518, 5.831, 8.469], [2.682, 8.792, 8.052], [6.617, 7.756, 8.48], [0.745, 9.107, 1.229], [8.655, 1.78, 7.366], [8.999, 1.469, 4.304], [8.641, 8.91, 6.172], [1.15, 2.907, 5.542], [8.36, 6.036, 7.694], [0.516, 8.99, 4.152], [5.325, 9.209, 6.709], [4.476, 6.206, 2.9], [5.26, 2.107, 6.805], [3.595, 0.529, 0.816], [1.532, 1.228, 3.091]]}}, "run_times": ["melt and quenches on learned NEPs in LAMMPS, and an anneal on PET-MAD-S 1.6, 6 runs (97 to 103 atoms): 2,585 to 5,963 s each on 4 vCPUs (AMD EPYC, Intel Xeon).", "r²SCAN+rVV10 relaxation in VASP, 6 runs (97 to 103 atoms): 275 to 512 s each on 16 vCPUs (AMD EPYC).", "r²SCAN response to a field in VASP, with no result, 2 runs: 47 to 49 s each on 16 vCPUs (AMD EPYC).", "r²SCAN+rVV10 elastic constants in VASP, 6 runs (97 to 103 atoms): 578 to 1,117 s each on 16 vCPUs (AMD EPYC).", "HSE06 levels in VASP, 4 runs (97 to 103 atoms): 46 to 125 s each on 16 vCPUs (AMD EPYC, Intel Xeon).", "r²SCAN optical spectrum in VASP, 4 runs (97 to 103 atoms): 262 to 653 s each on 16 vCPUs (AMD EPYC, Intel Xeon).", "r²SCAN response to a field in VASP, 2 runs (97 to 103 atoms): 964 to 1,811 s each on 16 vCPUs (AMD EPYC).", "r²SCAN+rVV10 force constants in VASP, with no result: 394 s on 16 vCPUs (AMD EPYC).", "r²SCAN+rVV10 force constants in VASP (103 atoms): 861 s on 16 vCPUs (Intel Xeon)."]}